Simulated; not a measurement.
{"series": "The resistivity of foreign atoms between the sites of HfSi2", "what_changes": "the foreign element", "about": "These values are gathered from the members' own records, and the series may have further members that aren't given here. A pair of members is compared in the methods that have both. The methods disagree on it if two put it in opposite orders, each by more than any stated margin, and it's otherwise too close to tell if one is within that margin. Signs are counted likewise. A percentage is null where the mean size is within the margin. Agreement between methods doesn't show that they're right.", "quantities": [{"quantity": "the added resistivity in the dilute limit, in µΩ·cm per at.%, as a mean over directions", "methods_and_checks": ["The cold residual resistivity of a lone relaxed defect, by plane-wave PAW DFT, with no spin–orbit coupling. This method passed its lab check on elemental metals. The main method differed from the measured residual resistivities of 67 solutes and vacancies, in 12 elemental metals, by 30% on average, where our limit for passing is 35%. The 6 vacancies were off by a factor of 1.6 on average (5 too high), and the 12 solutes in cobalt by a factor of 1.6 on average (11 too low). The worst was a magnetic solute, too low by a factor of 4.9 in r²SCAN, but within a quarter in three other functionals. The main method differed from 6 less certain values, among them Ru's only two, by a factor of 2.3 on average. We found no measurement for Rh, Ir or a compound."], "members": [{"member": "C", "r²SCAN": 40.8, "PBEsol": 39.1, "RPBE": 39.7, "LAK": 40.7}, {"member": "N", "r²SCAN": 40.6, "PBEsol": 37.5, "RPBE": 39.7, "LAK": 42.2}, {"member": "O", "r²SCAN": 33.1, "PBEsol": 30.6, "RPBE": 31.9, "LAK": 34.2}, {"member": "Cl begun between the sites, with a host atom displaced", "note": "A host atom has moved 2.00 Å from its site, so the name says only how the defect began, and the method is less reliable for it. Another form lies within 0.04 eV, and may be the real one.", "r²SCAN": 66.9, "PBEsol": 61.0, "RPBE": 65.6, "LAK": 70.5}], "agreement": {"margin": 0.1, "all methods": {"on_each_member's_sign": {"agree": 4, "disagree": 0}, "on_each_pair's_order": {"agree": 5, "disagree": 1}}, "PBEsol against r²SCAN": {"on_each_member's_sign": {"agree": 4, "disagree": 0}, "on_each_pair's_order": {"agree": 6, "disagree": 0}, "mean_difference": -3.3, "mean_absolute_difference_as_percent_of_the_mean_size": 7.3, "mean_absolute_difference_in_changes_between_members_as_percent_of_their_mean_size": 13.0}, "RPBE against r²SCAN": {"on_each_member's_sign": {"agree": 4, "disagree": 0}, "on_each_pair's_order": {"agree": 5, "disagree": 0, "too_close_to_tell": 1}, "mean_difference": -1.13, "mean_absolute_difference_as_percent_of_the_mean_size": 2.5, "mean_absolute_difference_in_changes_between_members_as_percent_of_their_mean_size": 1.3}, "LAK against r²SCAN": {"on_each_member's_sign": {"agree": 4, "disagree": 0}, "on_each_pair's_order": {"agree": 5, "disagree": 1}, "mean_difference": 1.55, "mean_absolute_difference_as_percent_of_the_mean_size": 3.5, "mean_absolute_difference_in_changes_between_members_as_percent_of_their_mean_size": 11.4}}}]}